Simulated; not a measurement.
{"reaction": "[Cu(NH₃)₃(H₂O)₂]²⁺ + e⁻ ⇌ [Cu(NH₃)₃(H₂O)]⁺ + H₂O", "what": "Reduction of Cu(II) with 3 × ammonia, at a net charge of +2, to Cu(I), with no proton", "ligand": {"name": "ammonia", "as_a_neutral_molecule": "NH₃", "SMILES_without_its_movable_protons,_and_with_its_donors_numbered": "[NH3:1]"}, "about": "An equilibrium in water at 25 °C and infinite dilution, of the sort that decides what wet etches, cleans and polishes dissolve and keep in solution. A complex here has one central atom, and is given in its lowest form found, with whatever number of bound waters that has. Ions and ligands are crossed to fill series, so many of these species would really precipitate, polymerise or react further, or form too slowly to be seen, and none of that is considered.", "series": ["Reduction of M(II) with 3 × ammonia, at a net charge of +2, to M(I), with no proton", "Reduction of Cu(II) with 3 × L, at a net charge of +2, to Cu(I), with no proton", "Reduction of Cu(II) with n × ammonia, at a net charge of +2, to Cu(I), with no proton", "Reduction of Cu(II) with 3 × ammonia, at a net charge of q, to Cu(I), with no proton"], "method": {"solvent": "There are two models of the water, both inside a continuum. The fuller one gives each solute 12 explicit outer waters, beyond any that are bound to its centre. The other has no outer waters. The continuum has no hydrogen bonds, and hydrates small or highly charged ions too weakly, so without outer waters a reaction that neutralises charge is often too favourable by many powers of ten.", "structures": "The learned potential OrbMol-v2, with a cheap continuum and corrections from DFT, searched the number of bound waters, the donors, the protons' places, the shape and the conformation. The lowest forms were then relaxed in B3LYP-D4 by PySCF, in C-PCM water with SMD's radii, with def2-SVP on H to F, def2-TZVP on heavier atoms (less the main groups' f functions), and diffuse functions on N, chalcogens and halogens. They were ranked by their free energy in ωB97M-V, the main method, less 8 kJ/mol for each bound water, which is our estimate of its gain from outer waters. The lowest was given outer waters, as were any close second and any likely form with one or two more bound waters, which may last only among outer ones. The lowest of those was then taken, by that method and the potential's vibrations, or by DFT's own where those were in doubt. It's used in every method. The model with no outer waters uses the form from which that cluster was begun, which needn't be its own lowest. Except under its clusters, a species is described below as it is with no outer waters.", "outer_waters": "The learned potential searched about 250 arrangements of the outer waters on that form, and B3LYP-D4 relaxed the whole of the likeliest cluster in which the solute keeps its protons and ligands. Its vibrations are from one-sided differences of DFT's forces, less the potential's estimate of their anharmonic error. A solute X has the chemical potential of X(H₂O)₁₂, less that of (H₂O)₁₂ at a twelfth of the liquid's concentration. One minimum so stands for the liquid's many arrangements. Bound waters may come off as it relaxes, which leaves more than 12 outer ones, and those further ones are subtracted at water's own chemical potential. The solute's conformation isn't searched again among the waters, so it may keep an inner hydrogen bond that they would really open. A free ligand, or an ion with only water's ligands, usually has the mean of two or three independent searches. Any CCSD(T) value with outer waters is ωB97M-V's, plus what CCSD(T) changes in the reaction without them, in which each proton is for this counted as H₃O⁺ less H₂O. There is none if a species has another form among the waters.", "free_energies": "All methods share the terms for nuclear motion: a rigid rotor with B3LYP-D4's unscaled harmonic vibrations, from differences of its forces, with Grimme's free-rotor entropy for modes under about 100 cm⁻¹. Small imaginary wavenumbers, which waters' nearly free turns often give, count as real. The terms include the spin's multiplicity and the symmetry number, which for a complex and its clusters is that of its donors on the nearest ideal polyhedron, halved if it's chiral and its ligand isn't. A linear complex has the whole molecule's, if that is larger. Other forms, conformers and orbital degeneracy aren't counted. Solutes are at 1 mol/L, and water is the pure liquid.", "energies": "Final energies are single points by PySCF, in the def2-TZVPD basis with density fitting, in SMD's continuum of water at 25 °C, with SMD18's radii for Br and I and at least 2 Å for each metal. Elements past Kr have def2's scalar-relativistic core potentials, and there is no other relativity, no spin–orbit coupling and no counterpoise correction. The second continuum is C-PCM, with 1.2 times the van der Waals radii (1.32 Å for H, and at least 2.4 Å for metals) and no surface tensions. The values in a vacuum are on the same structures. There most ions with two or more negative charges don't bind their last electrons, which only the basis holds in. Open shells are unrestricted. Several fillings of the centre's open shell were tried where its levels lie close.", "water": "With outer waters, a water molecule's chemical potential is the step from (H₂O)₁₂ to (H₂O)₁₃, by the means of about 16 searches of each. Without them, it's that of one molecule in the continuum, at 55.34 mol/L.", "protons": "With outer waters, the proton's chemical potential is calculated, as the step from (H₂O)₁₂ to H⁺(H₂O)₁₂. Without them it isn't calculated: its hydration free energy is −1112.5 kJ/mol, which Tissandier and colleagues derived from measurements (as given by Kelly, Cramer and Truhlar, J. Phys. Chem. B 111, 408).", "electrons": "The electron is at the standard hydrogen electrode, with H₂ gas at 1 bar calculated in the same method.", "properties": "Charges, spins and Wiberg's bond orders are of ωB97M-V's orbitals in SMD, in intrinsic atomic orbitals that are built on the free atoms' Hartree–Fock orbitals. The frontier levels are that calculation's too, where the lowest empty one is often a diffuse state, and the dipole is about the centre of mass.", "tests": "Of 464 species that were searched again with twice the starts, 13 came out over 14 kJ/mol lower with outer waters, which is 2.5 powers of ten in a constant, and 13 as much higher. The largest fall was 25 kJ/mol. Of 925 searches of outer waters on ions that had several, 1 ended over 25 kJ/mol above their middle one, or the lower of two. Such a stray is left out, but wouldn't be noticed in a complex with a ligand, which nearly always has only one. In 189 reactions with no outer waters, ωB97M-V/def2-QZVPPD was 2.9 kJ/mol from the main method on average (4.2% of their free energies' mean size). In 189 reactions with no outer waters, ωB97M-V by Psi4 was 0.9 kJ/mol from the main method on average (1.3% of their free energies' mean size).", "runs": "The runs below include those on rival forms, whose warnings needn't apply to the forms that are used."}, "results": [{"model": "with 12 outer waters", "equation": "[Cu(NH₃)₃(H₂O)₂]²⁺ + e⁻ ⇌ [Cu(NH₃)₃(H₂O)]⁺ + H₂O", "known_error": "Against 76 potentials that were measured, or follow from measured constants, ωB97M-V's values with 12 outer waters were 0.20 V off on average (34% of their mean size), with a mean error of +0.12. The other methods' average misses were: PBE0-D3(BJ) 0.19, r²SCAN-D4 0.31, CCSD(T) 0.08 (on 12). Between like-charged cases that differ only in the ion or the ligand, the 104 changes were off by 35% of their measured mean size, and 96% of the 83 of 0.2 V or more had the right sign. Within one oxidation state, the 46 changes were off by 14% of their measured mean size, and 100% of the 35 of 0.2 V or more had the right sign. The check of ωB97M-V, whose marks were 0.3 V, 50% and 85%, was passed. For the 13 with this case's charges, the mean error was +0.08, with a standard deviation of 0.17. For the 12 with this ion, the mean error was −0.09, with a standard deviation of 0.09. For the 5 with this ligand, the mean error was +0.09, with a standard deviation of 0.03.", "scatter": "Independent searches of one solute's outer waters scatter by about 6 kJ/mol, which here is a standard deviation of about 0.08 in the value.", "standard potential against the hydrogen electrode, in V": {"ωB97M-V": 0.02, "PBE0-D3(BJ)": -0.05, "r²SCAN-D4": -0.2}, "agreement": "The 3 methods differ in sign, and span 0.22. They share the structures and the model of the water, whose errors aren't in that spread."}, {"model": "with no outer waters", "equation": "[Cu(NH₃)₃(H₂O)₂]²⁺ + e⁻ ⇌ [Cu(NH₃)₃]⁺ + 2 H₂O", "known_error": "Against 76 potentials that were measured, or follow from measured constants, ωB97M-V's values with no outer waters were 0.47 V off on average (83% of their mean size), with a mean error of +0.43. The other methods' average misses were: PBE0-D3(BJ) 0.36, r²SCAN-D4 0.27, LC-ωPBE-D3(BJ) 0.44, CCSD(T) 0.29 (on 12). Between like-charged cases that differ only in the ion or the ligand, the 104 changes were off by 29% of their measured mean size, and 99% of the 83 of 0.2 V or more had the right sign. Within one oxidation state, the 46 changes were off by 18% of their measured mean size, and 100% of the 35 of 0.2 V or more had the right sign. The check of ωB97M-V, whose marks were 0.3 V, 50% and 85%, was missed. For the 13 with this case's charges, the mean error was +0.54, with a standard deviation of 0.17. For the 12 with this ion, the mean error was +0.38, with a standard deviation of 0.18. For the 5 with this ligand, the mean error was +0.44, with a standard deviation of 0.12.", "standard potential against the hydrogen electrode, in V": {"ωB97M-V": 0.54, "PBE0-D3(BJ)": 0.31, "r²SCAN-D4": 0.1, "LC-ωPBE-D3(BJ)": 0.52}, "agreement": "The 4 methods agree in sign, and span 0.44, or 81% of ωB97M-V's value. They share the structures and the model of the water, whose errors aren't in that spread.", "in_another_continuum": {"ωB97M-V in C-PCM": 0.7}}], "free_energy's_parts_kJ_per_mol, with H₂ as the reductant": {"ωB97M-V energy in a vacuum": 549.3, "ωB97M-V SMD solvation": 594.2, "the protons' cited hydration": -1112.5, "B3LYP-D4 nuclear motion, with spin and symmetry": -83.1, "total with no outer waters": -52.2, "ωB97M-V change to the model with outer waters": 50.6, "total with 12 outer waters": -1.6}, "species": [{"species": "[Cu(NH₃)₃(H₂O)₂]²⁺", "spin": "doublet", "spins_tried": ["doublet"], "ωB97M-V_⟨S²⟩": 0.752, "coordination_number": 5, "shape": "square pyramidal", "opposite_each_other": ["H₂O and NH₃", "NH₃ and NH₃"], "bonds_to_the_centre": [{"donor": "NH₃", "B3LYP-D4_lengths_Å": [2.017, 2.019, 2.043], "ωB97M-V_bond_orders": [0.25, 0.25, 0.26]}, {"donor": "H₂O", "B3LYP-D4_lengths_Å": [2.109, 2.301], "ωB97M-V_bond_orders": [0.14, 0.07]}], "ωB97M-V_charges_e": {"Cu": 1.38, "NH₃, on average": 0.17, "H₂O, on average": 0.06}, "ωB97M-V_spin_on_the_centre": 0.7, "most_positive_proton": {"on": "O", "ωB97M-V_charge_e": 0.436, "B3LYP-D4_bond_length_Å": 0.972}, "ωB97M-V_levels_eV": {"highest filled": -10.279, "lowest empty": -0.582}, "ωB97M-V_dipole_D": 1.14, "ωB97M-V_SMD_solvation_energy_kJ_per_mol": -874.3, "B3LYP-D4_zero_point_energy_kJ_per_mol": 431.1, "symmetry_number": 1, "searched": {"relaxations by the learned potential": 352, "constitutions ranked by DFT": 12, "forms that DFT began to relax": 9}, "other_forms": [{"form": "[Cu(NH₃)₃(H₂O)₃]²⁺", "spin": "doublet", "shape": "octahedral", "donors": {"NH₃": 3, "H₂O": 3}, "free_energy_above_it_with_no_outer_waters_kJ_per_mol": {"ωB97M-V": 2.5, "PBE0-D3(BJ)": 4.3, "r²SCAN-D4": 2.7, "LC-ωPBE-D3(BJ)": 6.8}}, {"form": "[Cu(NH₃)₃(H₂O)]²⁺", "spin": "doublet", "shape": "square planar", "donors": {"NH₃": 3, "H₂O": 1}, "free_energy_above_it_with_no_outer_waters_kJ_per_mol": {"ωB97M-V": 7.9, "PBE0-D3(BJ)": 5.8, "r²SCAN-D4": 8.9, "LC-ωPBE-D3(BJ)": 4.1}}], "B3LYP-D4_harmonic_wavenumbers_cm⁻¹": "65i 53i 52 58 68 82 91 112 152 205 212 223 256 260 314 366 410 424 434 440 587 596 616 646 668 686 723 1215 1232 1235 1577 1578 1580 1581 1585 1592 1593 1631 3446 3448 3450 3556 3557 3558 3561 3563 3566 3748 3760 3821 3836", "B3LYP-D4_atoms_Å": "Cu 0.000 0.000 0.000; N -1.315 -1.522 -0.152; H -0.962 -2.372 0.298; H -2.217 -1.306 0.281; H -1.502 -1.757 -1.130; N 1.199 -0.810 -1.443; H 0.737 -1.534 -1.999; H 2.030 -1.236 -1.022; H 1.527 -0.092 -2.095; N 1.364 1.453 0.323; H 1.715 1.850 -0.553; H 0.986 2.229 0.873; H 2.175 1.090 0.833; O -0.795 0.451 1.900; O -1.378 1.367 -1.235; H -1.658 0.065 2.125; H -0.879 1.395 2.116; H -1.070 2.285 -1.303; H -2.276 1.437 -0.873", "forms_compared_with_outer_waters": {"about": "Each is from its own search, and as DFT left it. Their free energies are by ωB97M-V and the learned potential's vibrations, and are unsure by about 10 kJ/mol. ", "forms": [{"form": "[Cu(NH₃)₃(H₂O)₂]²⁺", "spin": "doublet", "shape": "square pyramidal", "donors": {"NH₃": 3, "H₂O": 2}, "free_energy_kJ_per_mol": 0}, {"form": "[Cu(NH₃)₃(H₂O)₃]²⁺", "spin": "doublet", "shape": "octahedral", "donors": {"NH₃": 3, "H₂O": 3}, "free_energy_kJ_per_mol": 0}]}, "its_clusters_with_outer_waters": [{"hydrogen_bonds_given_to_the_outer_waters": 9, "hydrogen_bonds_taken_from_them": 2, "ωB97M-V_charge_on_them_e": 0.34, "B3LYP-D4_bonds_to_the_centre_Å": {"NH₃": [2.019, 2.027, 2.038], "H₂O": [2.088, 2.316]}, "ωB97M-V_chemical_potential_less_that_with_no_outer_waters_kJ_per_mol": -8.7}], "the_first_cluster's_B3LYP-D4_atoms_Å": "Cu 0.000 0.000 0.000; N -1.113 -1.694 0.044; H -0.598 -2.414 0.565; H -2.008 -1.560 0.522; H -1.311 -2.061 -0.888; N 1.110 -0.755 -1.533; H 0.522 -1.205 -2.238; H 1.758 -1.459 -1.157; H 1.659 -0.040 -2.014; N 1.385 1.438 0.300; H 1.643 1.928 -0.565; H 1.083 2.148 0.969; H 2.226 0.990 0.682; O -0.854 0.589 1.812; O -1.574 1.164 -1.238; H -1.760 0.204 1.952; H -0.967 1.574 1.807; H -1.316 2.116 -1.239; H -2.481 1.136 -0.850; O -1.154 3.285 1.543; H -0.865 3.524 0.627; H -0.682 3.886 2.140; O -3.293 -0.530 1.916; H -3.728 0.042 1.235; H -3.836 -0.456 2.714; O -3.896 3.447 1.380; H -4.129 4.272 0.928; H -2.914 3.476 1.482; O -4.061 1.167 -0.051; H -4.866 1.100 -0.586; H -4.103 2.047 0.411; O 1.179 -0.817 3.189; H 0.472 -0.247 2.819; H 1.987 -0.586 2.676; O 3.403 -0.398 1.545; H 4.286 -0.434 1.941; H 3.310 -1.228 1.016; O 2.751 -2.650 0.120; H 2.060 -2.983 0.747; H 3.381 -3.378 0.008; O 0.751 -3.185 1.898; H 0.872 -2.380 2.467; H 0.796 -3.945 2.497; O 1.702 2.974 -2.278; H 2.336 3.638 -2.586; H 1.531 2.379 -3.055; O -0.605 3.723 -1.097; H -1.036 4.460 -1.554; H 0.256 3.564 -1.566; O -1.170 0.037 -3.664; H -1.405 0.459 -2.797; H -1.903 0.246 -4.261; O 1.147 1.305 -4.346; H 0.310 0.818 -4.134; H 1.819 0.616 -4.462"}, {"species": "[Cu(NH₃)₃]⁺", "spin": "singlet", "coordination_number": 3, "shape": "trigonal planar", "bonds_to_the_centre": [{"donor": "NH₃", "B3LYP-D4_lengths_Å": [2.04, 2.044, 2.09], "ωB97M-V_bond_orders": [0.19, 0.19, 0.16]}], "ωB97M-V_charges_e": {"Cu": 0.7, "NH₃, on average": 0.1}, "most_positive_proton": {"on": "N", "ωB97M-V_charge_e": 0.33, "B3LYP-D4_bond_length_Å": 1.024}, "ωB97M-V_levels_eV": {"highest filled": -8.301, "lowest empty": 0.702}, "ωB97M-V_dipole_D": 0.37, "ωB97M-V_SMD_solvation_energy_kJ_per_mol": -218.5, "B3LYP-D4_zero_point_energy_kJ_per_mol": 294.1, "B3LYP-D4_symmetric_stretch_of_the_bonds_to_the_centre_cm⁻¹": 349, "symmetry_number": 6, "searched": {"relaxations by the learned potential": 352, "constitutions ranked by DFT": 4, "forms that DFT began to relax": 3}, "B3LYP-D4_harmonic_wavenumbers_cm⁻¹": "25i 10i 26 39 56 109 312 349 359 475 495 499 533 540 548 1161 1177 1178 1588 1589 1589 1591 1592 1594 3456 3456 3456 3557 3557 3561 3563 3564 3566", "B3LYP-D4_atoms_Å": "Cu 0.000 0.000 0.000; N -1.389 -1.002 -1.197; H -2.135 -0.400 -1.553; H -1.849 -1.763 -0.690; H -0.949 -1.431 -2.015; N -0.321 1.991 0.308; H -0.110 2.538 -0.532; H 0.245 2.391 1.060; H -1.297 2.193 0.540; N 1.522 -1.164 0.713; H 1.991 -1.682 -0.035; H 2.252 -0.641 1.203; H 1.179 -1.866 1.374", "forms_compared_with_outer_waters": {"about": "Each is from its own search, and as DFT left it. Their free energies are by ωB97M-V and the learned potential's vibrations, and are unsure by about 10 kJ/mol. ", "forms": [{"form": "[Cu(NH₃)₃(H₂O)]⁺", "spin": "singlet", "shape": "tetrahedral", "donors": {"NH₃": 3, "H₂O": 1}, "free_energy_kJ_per_mol": 0}, {"form": "[Cu(NH₃)₃]⁺", "spin": "singlet", "shape": "trigonal planar", "donors": {"NH₃": 3}, "free_energy_kJ_per_mol": 16}]}, "its_clusters_with_outer_waters": [{"its_form_in_this_cluster": {"form": "[Cu(NH₃)₃(H₂O)]⁺", "spin": "singlet", "shape": "tetrahedral", "donors": {"NH₃": 3, "H₂O": 1}}, "hydrogen_bonds_given_to_the_outer_waters": 3, "hydrogen_bonds_taken_from_them": 1, "ωB97M-V_charge_on_them_e": 0.09, "B3LYP-D4_bonds_to_the_centre_Å": {"NH₃": [2.051, 2.068, 2.093], "H₂O": [2.573]}, "ωB97M-V_chemical_potential_less_that_with_no_outer_waters_kJ_per_mol": 16.8}], "the_first_cluster's_B3LYP-D4_atoms_Å": "Cu 0.000 0.000 0.000; N 1.039 0.118 -1.785; H 2.000 0.448 -1.688; H 0.603 0.724 -2.482; H 1.103 -0.809 -2.210; N 0.879 0.150 1.847; H 1.861 0.429 1.760; H 0.430 0.816 2.478; H 0.882 -0.754 2.327; N -2.080 0.107 -0.202; H -2.464 -0.817 -0.417; H -2.375 0.724 -0.963; H -2.566 0.432 0.637; O 0.217 -2.556 -0.189; H 0.106 -3.297 0.446; H 0.317 -2.988 -1.064; O 1.004 -3.829 -2.545; H 1.811 -3.293 -2.775; H 0.551 -4.020 -3.380; O 3.866 0.032 -3.863; H 3.119 0.526 -4.272; H 4.072 0.554 -3.055; O 3.823 0.340 0.761; H 3.544 -0.586 0.535; H 4.613 0.246 1.313; O 3.294 -2.424 -2.744; H 3.257 -2.221 -1.781; H 3.435 -1.551 -3.187; O 3.867 -4.595 0.589; H 3.763 -4.782 1.534; H 3.133 -5.087 0.150; O 2.216 3.206 -2.544; H 2.932 2.671 -2.125; H 1.476 3.167 -1.920; O 1.814 1.697 -4.824; H 0.940 1.280 -4.782; H 1.862 2.269 -4.018; O 4.266 1.622 -1.586; H 5.127 2.062 -1.537; H 4.147 1.164 -0.711; O 1.694 -5.726 -0.687; H 1.438 -5.129 -1.435; H 1.714 -6.624 -1.049; O 2.943 -2.087 -0.003; H 1.962 -2.202 -0.009; H 3.314 -2.964 0.263; O 1.786 -2.865 2.982; H 1.282 -3.553 2.498; H 2.390 -2.504 2.314; O 0.331 -4.779 1.501; H 0.764 -5.283 0.771; H -0.436 -5.301 1.778"}], "run_times": ["a search by a learned potential (OrbMol-v2, with a cheap continuum), with single points by B3LYP-D4 in C-PCM water in PySCF, 3 runs (3 to 22 atoms): 18 to 321 s each on 8 vCPUs (AMD EPYC).", "relaxation of the likeliest forms by B3LYP-D4 in C-PCM water, in PySCF (22 atoms): 543 s on 8 vCPUs (AMD EPYC).", "a search by a learned potential (OrbMol-v2, with a cheap continuum), with single points and forces by B3LYP-D4 in C-PCM water in PySCF, 2 runs (16 to 22 atoms): 88 to 250 s each on 8 vCPUs (AMD EPYC, Intel Xeon).", "relaxation of the likeliest forms by B3LYP-D4 in C-PCM water, in PySCF, 2 runs (3 to 16 atoms): 17 to 110 s each on 4 vCPUs (AMD EPYC).", "vibrations by B3LYP-D4 in C-PCM water, in PySCF, 3 runs (2 to 13 atoms): 5 to 237 s each on 4 vCPUs (AMD EPYC).", "def2-TZVPD single points in PySCF, in four functionals in SMD water, and in ωB97M-V also in C-PCM and a vacuum, 7 runs (2 to 22 atoms): 5 to 412 s each on 4 vCPUs (AMD EPYC, Intel Xeon).", "vibrations by B3LYP-D4 in C-PCM water, in PySCF, 3 runs (16 to 22 atoms): 168 to 531 s each on 16 vCPUs (AMD EPYC, Intel Xeon).", "a search of outer waters by a learned potential (OrbMol-v2, with a cheap continuum), 4 runs (49 to 58 atoms): 621 to 1,133 s each on 32 vCPUs (AMD EPYC, Intel Xeon).", "relaxation with outer waters by B3LYP-D4 in C-PCM water, in PySCF, 4 runs (49 to 58 atoms): 689 to 1,545 s each on 16 vCPUs (AMD EPYC).", "def2-TZVPD single points in PySCF, in three functionals in SMD water, 4 runs (49 to 58 atoms): 851 to 1,380 s each on 16 vCPUs (AMD EPYC, Intel Xeon).", "vibrations with outer waters by B3LYP-D4 in C-PCM water, in PySCF, 5 runs (52 to 55 atoms): 1,038 to 1,822 s each on 32 vCPUs (AMD EPYC, Intel Xeon).", "a search for forms with more bound waters by a learned potential (OrbMol-v2, with a cheap continuum), with single points by B3LYP-D4 in C-PCM water in PySCF (16 atoms): 23 s on 8 vCPUs (AMD EPYC).", "relaxation by B3LYP-D4 in C-PCM water, in PySCF (2 atoms): 17 s on 4 vCPUs (AMD EPYC)."]}